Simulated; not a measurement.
{"formula": "FeNi5Pt6", "space_group": "Immm", "property": "Bader charges", "method": {"name": "r²SCAN, with Bader's analysis of the density", "program": "our DFT code", "known_error": "In our tests on over 100 crystals, our DFT code's and VASP's mean charges of an element differed by 0.01 e in the median, and by about 0.3 e at most, in perchlorates, where our DFT code's match a calculation with all the electrons."}, "notes": ["A Bader charge is not an oxidation state: in a salt it's usually smaller, and in an alloy it also counts how the atoms share the space.", "Our own script averages the atoms' charges, and gives any maximum of the density on a bond between two like atoms of a non-metal or metalloid to those atoms.", "Electrons between the atoms, as in an electride, count as an atom's unless the density has a maximum there.", "The values leave out spin–orbit coupling.", "The remaining notes are on the crystal's structure and ground state.", "r²SCAN puts the magnetic metals Cr, Fe and Co too low in energy beside many of their compounds, so one that has been made can seem unstable, most of all where that element is among its competing phases.", "A non-collinear magnetic order, of which none was calculated, may be lower.", "r²SCAN can give a metal moments that are too large, or that the real one lacks, and can choose the wrong order."], "values": {"mean_charges_e": {"Fe": 0.94, "Ni": 0.4, "Pt": -0.49}, "mean_basin_volumes_Å3": {"Fe": 9.3, "Ni": 10.0, "Pt": 16.6}}, "structure": {"cell": {"a": 3.834, "b": 7.218, "c": 11.495}, "sites": [["Fe", "2a", 0, 0, 0], ["Ni", "2d", 0.5, 0, 0.5], ["Ni", "4i", 0, 0, 0.337], ["Ni", "4j", 0.5, 0, 0.1662], ["Pt", "4h", 0, 0.2528, 0.5], ["Pt", "8l", 0, 0.2498, 0.1675]], "relaxed_in": "r²SCAN", "starting_structure": "a calculated one from the Alexandria database"}, "ground_state": {"method": "r²SCAN", "program": "our DFT code", "energy_above_hull_meV_per_atom": 3, "magnetic_order": "ferromagnetic"}, "run_times": {"this_property": ["Our DFT code, r²SCAN single point with Bader charges (12 atoms, 540 k-points, spin-polarised): 83 s on 16 vCPUs (Intel Xeon)."]}}